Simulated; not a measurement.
{"series": "A molecule breaks one of its bonds on a bare surface (the etchant: CCl₄)", "what_changes": "the surface and its site", "about": "These values are gathered from the members' own records, and the series may have further members that aren't given here. A pair of members is compared in the methods that have both. The methods disagree on it if two put it in opposite orders, each by more than any stated margin, and it's otherwise too close to tell if one is within that margin. Signs are counted likewise. A percentage is null where the mean size is within the margin. Agreement between methods doesn't show that they're right.", "quantities": [{"quantity": "the barrier from the lowest earlier minimum on the surface to the saddle, in eV", "methods_and_checks": ["Plane-wave PAW DFT on slabs in VASP 6.6.1, with no zero-point terms. A learned potential proposed the structures, r²SCAN+rVV10 converged them, and any other method is a single point on those. This sort of step hasn't been checked against measurements. Where 17 saddles from the same search were set against experiments, mostly for small molecules on silicon and metals, r²SCAN+rVV10's energy from the gas was off by 0.38 eV on average (70% of their mean size), and too low in 16. These checks, and any counts of repeated searches, are from calculations in our DFT code, another code. The quickest 26 of 28 steps that were searched afresh in both codes had the same sort of outcome, though in one a search found only a part of the path. Their r²SCAN+rVV10 barriers and other energies differed by a mean 0.018 eV (under 2%), and by at most 0.05 eV but for two reaction energies (0.13 and 0.28 eV), whose searches probably found different products. The other 2 weren't compared. RPBE has no dispersion term, so can put a state that dispersion binds, as it does a large adsorbed molecule, far too high. The methods' agreement is therefore also counted without it."], "members": [{"member": "bare AlN(10-10)", "note": "Its own record lists a doubt. The lowest product is bonded to its own periodic image, in a chain along the surface. Its path leads to CCl₃ (on 2 Al) + Cl (on 1 Al), in a form 4.23 eV above the lowest product found in r²SCAN+rVV10 (one with other fragments). The barrier to that one wasn't calculated.", "r²SCAN+rVV10": 0.26, "HSE06-D3(BJ)": 0.53, "rev-vdW-DF2": 0.24, "RPBE": 0.26}, {"member": "bare GaN(10-10)", "note": "Its own record lists a doubt. Its path leads to CCl₃ (on 2 Ga) + Cl (on 1 Ga), in a form 3.42 eV above the lowest product found in r²SCAN+rVV10 (one with other fragments). The barrier to that one wasn't calculated.", "r²SCAN+rVV10": 0.39, "HSE06-D3(BJ)": 0.69, "rev-vdW-DF2": 0.39, "RPBE": 0.44}, {"member": "bare MgO(100)", "note": "Its own record lists a doubt. Its saddle is very loose, or another motion's. Its path leads to CCl₃ (on 2 Mg) + Cl (on 2 Mg), in a form 2.30 eV above the lowest product found in r²SCAN+rVV10. The barrier to that one wasn't calculated.", "r²SCAN+rVV10": 1.42, "HSE06-D3(BJ)": 1.57, "rev-vdW-DF2": 1.59, "RPBE": 1.52}, {"member": "bare Si₀.₅Ge₀.₅(100), with buckled dimers (p(2×2))", "note": "A path with no barrier was found."}, {"member": "bare amorphous Al₂O₃", "note": "Its own record lists a doubt. Its path leads to CCl₃ (near the surface, with no covalent bond to it) + Cl (on 1 Al), in a form 2.68 eV above the lowest product found in r²SCAN+rVV10. The barrier to that one wasn't calculated.", "r²SCAN+rVV10": 0.3, "HSE06-D3(BJ)": 0.5, "rev-vdW-DF2": 0.26, "RPBE": 0.43}, {"member": "bare bixbyite In₂O₃(111)", "note": "Its path leads to CCl₃ (near the surface, with no covalent bond to it) + Cl (on 2 In), in a form 2.83 eV above the lowest product found in r²SCAN+rVV10. The barrier to that one wasn't calculated.", "r²SCAN+rVV10": 0.62, "HSE06-D3(BJ)": 0.88, "rev-vdW-DF2": 0.56, "RPBE": 0.47}, {"member": "bare diamond(100), with symmetric dimers (2×1)", "note": "Its own record lists a doubt. Its path leads to CCl₃ (near the surface, with no covalent bond to it) + Cl (on 1 C), in a form 2.13 eV above the lowest product found in r²SCAN+rVV10. The barrier to that one wasn't calculated.", "r²SCAN+rVV10": 0.3, "HSE06-D3(BJ)": 0.5, "rev-vdW-DF2": 0.36, "RPBE": 0.48}, {"member": "bare rutile GeO₂(110)", "note": "Its own record lists a doubt. Its saddle is very loose, or another motion's.", "r²SCAN+rVV10": 0.56, "HSE06-D3(BJ)": 0.76, "rev-vdW-DF2": 0.62, "RPBE": 0.81}, {"member": "bare rutile SnO₂(110)", "note": "Its own record lists a doubt. Its path leads to CCl₃ (near the surface, with no covalent bond to it) + Cl (on 1 Sn), in a form 3.02 eV above the lowest product found in r²SCAN+rVV10 (one with other fragments). The barrier to that one wasn't calculated.", "r²SCAN+rVV10": 0.38, "HSE06-D3(BJ)": 0.56, "rev-vdW-DF2": 0.38, "RPBE": 0.26}, {"member": "bare α-Al₂O₃(1-102)", "note": "Its own record lists a doubt. Its saddle is very loose, or another motion's. Its path leads to CCl₃ (near the surface, with no covalent bond to it) + Cl (on 1 Al), in a form 2.55 eV above the lowest product found in r²SCAN+rVV10. The barrier to that one wasn't calculated.", "r²SCAN+rVV10": 1.15, "HSE06-D3(BJ)": 1.42, "rev-vdW-DF2": 1.08, "RPBE": 1.07}, {"member": "bare β-Si₃N₄(0001)", "note": "A path with no barrier was found."}, {"member": "bare β-Si₃N₄(10-10)", "note": "A path with no barrier was found."}], "agreement": {"margin": 0.03, "all methods but RPBE": {"on_each_member's_sign": {"agree": 9, "disagree": 0}, "on_each_pair's_order": {"agree": 28, "disagree": 1, "too_close_to_tell": 7}}, "all methods": {"on_each_member's_sign": {"agree": 9, "disagree": 0}, "on_each_pair's_order": {"agree": 24, "disagree": 4, "too_close_to_tell": 8}}, "HSE06-D3(BJ) against r²SCAN+rVV10": {"on_each_member's_sign": {"agree": 9, "disagree": 0}, "on_each_pair's_order": {"agree": 31, "disagree": 0, "too_close_to_tell": 5}, "mean_difference": 0.226, "mean_absolute_difference_as_percent_of_the_mean_size": 37.7, "mean_absolute_difference_in_changes_between_members_as_percent_of_their_mean_size": 13.4}, "rev-vdW-DF2 against r²SCAN+rVV10": {"on_each_member's_sign": {"agree": 9, "disagree": 0}, "on_each_pair's_order": {"agree": 30, "disagree": 1, "too_close_to_tell": 5}, "mean_difference": 0.0111, "mean_absolute_difference_as_percent_of_the_mean_size": 8.9, "mean_absolute_difference_in_changes_between_members_as_percent_of_their_mean_size": 19.2}, "RPBE against r²SCAN+rVV10": {"on_each_member's_sign": {"agree": 9, "disagree": 0}, "on_each_pair's_order": {"agree": 26, "disagree": 4, "too_close_to_tell": 6}, "mean_difference": 0.04, "mean_absolute_difference_as_percent_of_the_mean_size": 19.7, "mean_absolute_difference_in_changes_between_members_as_percent_of_their_mean_size": 37.7}}}, {"quantity": "the largest rise on the whole way from the reactants to the products, any desorption included, in eV", "methods_and_checks": ["Plane-wave PAW DFT on slabs in VASP 6.6.1, with no zero-point terms. A learned potential proposed the structures, r²SCAN+rVV10 converged them, and any other method is a single point on those. This sort of step hasn't been checked against measurements. Where 17 saddles from the same search were set against experiments, mostly for small molecules on silicon and metals, r²SCAN+rVV10's energy from the gas was off by 0.38 eV on average (70% of their mean size), and too low in 16. These checks, and any counts of repeated searches, are from calculations in our DFT code, another code. The quickest 26 of 28 steps that were searched afresh in both codes had the same sort of outcome, though in one a search found only a part of the path. Their r²SCAN+rVV10 barriers and other energies differed by a mean 0.018 eV (under 2%), and by at most 0.05 eV but for two reaction energies (0.13 and 0.28 eV), whose searches probably found different products. The other 2 weren't compared. RPBE has no dispersion term, so can put a state that dispersion binds, as it does a large adsorbed molecule, far too high. The methods' agreement is therefore also counted without it."], "members": [{"member": "bare AlN(10-10)", "note": "Its own record lists a doubt. The lowest product is bonded to its own periodic image, in a chain along the surface. Its path leads to CCl₃ (on 2 Al) + Cl (on 1 Al), in a form 4.23 eV above the lowest product found in r²SCAN+rVV10 (one with other fragments). The barrier to that one wasn't calculated.", "r²SCAN+rVV10": 0.26, "HSE06-D3(BJ)": 0.53, "rev-vdW-DF2": 0.24, "RPBE": 0.26}, {"member": "bare GaN(10-10)", "note": "Its own record lists a doubt. Its path leads to CCl₃ (on 2 Ga) + Cl (on 1 Ga), in a form 3.42 eV above the lowest product found in r²SCAN+rVV10 (one with other fragments). The barrier to that one wasn't calculated.", "r²SCAN+rVV10": 0.39, "HSE06-D3(BJ)": 0.69, "rev-vdW-DF2": 0.39, "RPBE": 0.57}, {"member": "bare MgO(100)", "note": "Its own record lists a doubt. Its saddle is very loose, or another motion's. Its path leads to CCl₃ (on 2 Mg) + Cl (on 2 Mg), in a form 2.30 eV above the lowest product found in r²SCAN+rVV10. The barrier to that one wasn't calculated.", "r²SCAN+rVV10": 1.42, "HSE06-D3(BJ)": 1.57, "rev-vdW-DF2": 1.59, "RPBE": 1.78}, {"member": "bare Si₀.₅Ge₀.₅(100), with buckled dimers (p(2×2))", "note": "A path with no barrier was found. The rise from the adsorbed complex is unknown."}, {"member": "bare amorphous Al₂O₃", "note": "Its own record lists a doubt. Its path leads to CCl₃ (near the surface, with no covalent bond to it) + Cl (on 1 Al), in a form 2.68 eV above the lowest product found in r²SCAN+rVV10. The barrier to that one wasn't calculated.", "r²SCAN+rVV10": 0.3, "HSE06-D3(BJ)": 0.5, "rev-vdW-DF2": 0.26, "RPBE": 0.73}, {"member": "bare bixbyite In₂O₃(111)", "note": "Its path leads to CCl₃ (near the surface, with no covalent bond to it) + Cl (on 2 In), in a form 2.83 eV above the lowest product found in r²SCAN+rVV10. The barrier to that one wasn't calculated.", "r²SCAN+rVV10": 0.62, "HSE06-D3(BJ)": 0.88, "rev-vdW-DF2": 0.56, "RPBE": 0.73}, {"member": "bare diamond(100), with symmetric dimers (2×1)", "note": "Its own record lists a doubt. Its path leads to CCl₃ (near the surface, with no covalent bond to it) + Cl (on 1 C), in a form 2.13 eV above the lowest product found in r²SCAN+rVV10. The barrier to that one wasn't calculated.", "r²SCAN+rVV10": 0.3, "HSE06-D3(BJ)": 0.5, "rev-vdW-DF2": 0.36, "RPBE": 0.7}, {"member": "bare rutile GeO₂(110)", "note": "Its own record lists a doubt. Its saddle is very loose, or another motion's.", "r²SCAN+rVV10": 0.56, "HSE06-D3(BJ)": 0.76, "rev-vdW-DF2": 0.62, "RPBE": 1.1}, {"member": "bare rutile SnO₂(110)", "note": "Its own record lists a doubt. Its path leads to CCl₃ (near the surface, with no covalent bond to it) + Cl (on 1 Sn), in a form 3.02 eV above the lowest product found in r²SCAN+rVV10 (one with other fragments). The barrier to that one wasn't calculated.", "r²SCAN+rVV10": 0.38, "HSE06-D3(BJ)": 0.56, "rev-vdW-DF2": 0.4, "RPBE": 0.6}, {"member": "bare α-Al₂O₃(1-102)", "note": "Its own record lists a doubt. Its saddle is very loose, or another motion's. Its path leads to CCl₃ (near the surface, with no covalent bond to it) + Cl (on 1 Al), in a form 2.55 eV above the lowest product found in r²SCAN+rVV10. The barrier to that one wasn't calculated.", "r²SCAN+rVV10": 1.15, "HSE06-D3(BJ)": 1.42, "rev-vdW-DF2": 1.08, "RPBE": 1.34}, {"member": "bare β-Si₃N₄(0001)", "note": "A path with no barrier was found. The rise from the adsorbed complex is unknown."}, {"member": "bare β-Si₃N₄(10-10)", "note": "No saddle was found. Its own record lists a doubt.", "r²SCAN+rVV10": 0.0}], "agreement": {"margin": 0.03, "all methods but RPBE": {"on_each_member's_sign": {"agree": 9, "disagree": 0}, "on_each_pair's_order": {"agree": 29, "disagree": 1, "too_close_to_tell": 6}}, "all methods": {"on_each_member's_sign": {"agree": 9, "disagree": 0}, "on_each_pair's_order": {"agree": 24, "disagree": 5, "too_close_to_tell": 7}}, "HSE06-D3(BJ) against r²SCAN+rVV10": {"on_each_member's_sign": {"agree": 9, "disagree": 0}, "on_each_pair's_order": {"agree": 31, "disagree": 0, "too_close_to_tell": 5}, "mean_difference": 0.226, "mean_absolute_difference_as_percent_of_the_mean_size": 37.7, "mean_absolute_difference_in_changes_between_members_as_percent_of_their_mean_size": 13.4}, "rev-vdW-DF2 against r²SCAN+rVV10": {"on_each_member's_sign": {"agree": 9, "disagree": 0}, "on_each_pair's_order": {"agree": 31, "disagree": 1, "too_close_to_tell": 4}, "mean_difference": 0.0133, "mean_absolute_difference_as_percent_of_the_mean_size": 9.3, "mean_absolute_difference_in_changes_between_members_as_percent_of_their_mean_size": 19.5}, "RPBE against r²SCAN+rVV10": {"on_each_member's_sign": {"agree": 9, "disagree": 0}, "on_each_pair's_order": {"agree": 27, "disagree": 5, "too_close_to_tell": 4}, "mean_difference": 0.27, "mean_absolute_difference_as_percent_of_the_mean_size": 45.2, "mean_absolute_difference_in_changes_between_members_as_percent_of_their_mean_size": 46.6}}}, {"quantity": "the saddle's energy from the gas, in eV", "methods_and_checks": ["Plane-wave PAW DFT on slabs in VASP 6.6.1, with no zero-point terms. A learned potential proposed the structures, r²SCAN+rVV10 converged them, and any other method is a single point on those. This sort of step hasn't been checked against measurements. Where 17 saddles from the same search were set against experiments, mostly for small molecules on silicon and metals, r²SCAN+rVV10's energy from the gas was off by 0.38 eV on average (70% of their mean size), and too low in 16. These checks, and any counts of repeated searches, are from calculations in our DFT code, another code. The quickest 26 of 28 steps that were searched afresh in both codes had the same sort of outcome, though in one a search found only a part of the path. Their r²SCAN+rVV10 barriers and other energies differed by a mean 0.018 eV (under 2%), and by at most 0.05 eV but for two reaction energies (0.13 and 0.28 eV), whose searches probably found different products. The other 2 weren't compared. RPBE has no dispersion term, so can put a state that dispersion binds, as it does a large adsorbed molecule, far too high. The methods' agreement is therefore also counted without it."], "members": [{"member": "bare AlN(10-10)", "note": "Its own record lists a doubt. The lowest product is bonded to its own periodic image, in a chain along the surface. Its path leads to CCl₃ (on 2 Al) + Cl (on 1 Al), in a form 4.23 eV above the lowest product found in r²SCAN+rVV10 (one with other fragments). The barrier to that one wasn't calculated.", "r²SCAN+rVV10": -0.7, "HSE06-D3(BJ)": -0.49, "rev-vdW-DF2": -0.68, "RPBE": 0.19}, {"member": "bare GaN(10-10)", "note": "Its own record lists a doubt. Its path leads to CCl₃ (on 2 Ga) + Cl (on 1 Ga), in a form 3.42 eV above the lowest product found in r²SCAN+rVV10 (one with other fragments). The barrier to that one wasn't calculated.", "r²SCAN+rVV10": -0.45, "HSE06-D3(BJ)": -0.17, "rev-vdW-DF2": -0.33, "RPBE": 0.57}, {"member": "bare MgO(100)", "note": "Its own record lists a doubt. Its saddle is very loose, or another motion's. Its path leads to CCl₃ (on 2 Mg) + Cl (on 2 Mg), in a form 2.30 eV above the lowest product found in r²SCAN+rVV10. The barrier to that one wasn't calculated.", "r²SCAN+rVV10": 0.88, "HSE06-D3(BJ)": 0.88, "rev-vdW-DF2": 1.15, "RPBE": 1.78}, {"member": "bare Si₀.₅Ge₀.₅(100), with buckled dimers (p(2×2))", "note": "A path with no barrier was found."}, {"member": "bare amorphous Al₂O₃", "note": "Its own record lists a doubt. Its path leads to CCl₃ (near the surface, with no covalent bond to it) + Cl (on 1 Al), in a form 2.68 eV above the lowest product found in r²SCAN+rVV10. The barrier to that one wasn't calculated.", "r²SCAN+rVV10": -0.38, "HSE06-D3(BJ)": -0.23, "rev-vdW-DF2": -0.38, "RPBE": 0.7}, {"member": "bare bixbyite In₂O₃(111)", "note": "Its path leads to CCl₃ (near the surface, with no covalent bond to it) + Cl (on 2 In), in a form 2.83 eV above the lowest product found in r²SCAN+rVV10. The barrier to that one wasn't calculated.", "r²SCAN+rVV10": -0.27, "HSE06-D3(BJ)": 0.02, "rev-vdW-DF2": -0.16, "RPBE": 0.73}, {"member": "bare diamond(100), with symmetric dimers (2×1)", "note": "Its own record lists a doubt. Its path leads to CCl₃ (near the surface, with no covalent bond to it) + Cl (on 1 C), in a form 2.13 eV above the lowest product found in r²SCAN+rVV10. The barrier to that one wasn't calculated.", "r²SCAN+rVV10": -0.11, "HSE06-D3(BJ)": 0.13, "rev-vdW-DF2": -0.01, "RPBE": 0.7}, {"member": "bare rutile GeO₂(110)", "note": "Its own record lists a doubt. Its saddle is very loose, or another motion's.", "r²SCAN+rVV10": -0.13, "HSE06-D3(BJ)": 0.08, "rev-vdW-DF2": 0.03, "RPBE": 1.1}, {"member": "bare rutile SnO₂(110)", "note": "Its own record lists a doubt. Its path leads to CCl₃ (near the surface, with no covalent bond to it) + Cl (on 1 Sn), in a form 3.02 eV above the lowest product found in r²SCAN+rVV10 (one with other fragments). The barrier to that one wasn't calculated.", "r²SCAN+rVV10": -0.58, "HSE06-D3(BJ)": -0.37, "rev-vdW-DF2": -0.4, "RPBE": 0.59}, {"member": "bare α-Al₂O₃(1-102)", "note": "Its own record lists a doubt. Its saddle is very loose, or another motion's. Its path leads to CCl₃ (near the surface, with no covalent bond to it) + Cl (on 1 Al), in a form 2.55 eV above the lowest product found in r²SCAN+rVV10. The barrier to that one wasn't calculated.", "r²SCAN+rVV10": 0.38, "HSE06-D3(BJ)": 0.58, "rev-vdW-DF2": 0.41, "RPBE": 1.34}, {"member": "bare β-Si₃N₄(0001)", "note": "A path with no barrier was found."}, {"member": "bare β-Si₃N₄(10-10)", "note": "A path with no barrier was found."}], "agreement": {"margin": 0.03, "all methods but RPBE": {"on_each_member's_sign": {"agree": 6, "disagree": 2, "too_close_to_tell": 1}, "on_each_pair's_order": {"agree": 33, "disagree": 2, "too_close_to_tell": 1}}, "all methods": {"on_each_member's_sign": {"agree": 2, "disagree": 7}, "on_each_pair's_order": {"agree": 29, "disagree": 2, "too_close_to_tell": 5}}, "HSE06-D3(BJ) against r²SCAN+rVV10": {"on_each_member's_sign": {"agree": 6, "disagree": 2, "too_close_to_tell": 1}, "on_each_pair's_order": {"agree": 34, "disagree": 1, "too_close_to_tell": 1}, "mean_difference": 0.199, "mean_absolute_difference_as_percent_of_the_mean_size": 46.1, "mean_absolute_difference_in_changes_between_members_as_percent_of_their_mean_size": 16.1}, "rev-vdW-DF2 against r²SCAN+rVV10": {"on_each_member's_sign": {"agree": 7, "disagree": 0, "too_close_to_tell": 2}, "on_each_pair's_order": {"agree": 33, "disagree": 1, "too_close_to_tell": 2}, "mean_difference": 0.11, "mean_absolute_difference_as_percent_of_the_mean_size": 25.5, "mean_absolute_difference_in_changes_between_members_as_percent_of_their_mean_size": 18.2}, "RPBE against r²SCAN+rVV10": {"on_each_member's_sign": {"agree": 2, "disagree": 7}, "on_each_pair's_order": {"agree": 31, "disagree": 0, "too_close_to_tell": 5}, "mean_difference": 1.01, "mean_absolute_difference_as_percent_of_the_mean_size": 233.5, "mean_absolute_difference_in_changes_between_members_as_percent_of_their_mean_size": 29.0}}}, {"quantity": "the adsorption energy, in eV", "methods_and_checks": ["Plane-wave PAW DFT on slabs in VASP 6.6.1, with no zero-point terms. A learned potential proposed the structures, r²SCAN+rVV10 converged them, and any other method is a single point on those. This sort of step hasn't been checked against measurements. Where 17 saddles from the same search were set against experiments, mostly for small molecules on silicon and metals, r²SCAN+rVV10's energy from the gas was off by 0.38 eV on average (70% of their mean size), and too low in 16. These checks, and any counts of repeated searches, are from calculations in our DFT code, another code. The quickest 26 of 28 steps that were searched afresh in both codes had the same sort of outcome, though in one a search found only a part of the path. Their r²SCAN+rVV10 barriers and other energies differed by a mean 0.018 eV (under 2%), and by at most 0.05 eV but for two reaction energies (0.13 and 0.28 eV), whose searches probably found different products. The other 2 weren't compared. RPBE has no dispersion term, so can put a state that dispersion binds, as it does a large adsorbed molecule, far too high. The methods' agreement is therefore also counted without it."], "members": [{"member": "bare AlN(10-10)", "note": "Its own record lists a doubt. The lowest product is bonded to its own periodic image, in a chain along the surface. ", "r²SCAN+rVV10": -0.97, "HSE06-D3(BJ)": -1.02, "rev-vdW-DF2": -0.91, "RPBE": -0.07}, {"member": "bare GaN(10-10)", "note": "Its own record lists a doubt. ", "r²SCAN+rVV10": -0.84, "HSE06-D3(BJ)": -0.86, "rev-vdW-DF2": -0.72, "RPBE": 0.12}, {"member": "bare MgO(100)", "note": "Its own record lists a doubt. ", "r²SCAN+rVV10": -0.54, "HSE06-D3(BJ)": -0.69, "rev-vdW-DF2": -0.44, "RPBE": 0.26}, {"member": "bare Si₀.₅Ge₀.₅(100), with buckled dimers (p(2×2))", "note": "Its own record lists a doubt. The gas is whole there, but already has a chemical bond to the surface.", "r²SCAN+rVV10": -0.49, "HSE06-D3(BJ)": -0.38, "rev-vdW-DF2": -0.44, "RPBE": 0.27}, {"member": "bare amorphous Al₂O₃", "note": "Its own record lists a doubt.", "r²SCAN+rVV10": -0.68, "HSE06-D3(BJ)": -0.73, "rev-vdW-DF2": -0.63, "RPBE": 0.27}, {"member": "bare bixbyite In₂O₃(111)", "r²SCAN+rVV10": -0.89, "HSE06-D3(BJ)": -0.86, "rev-vdW-DF2": -0.72, "RPBE": 0.26}, {"member": "bare diamond(100), with symmetric dimers (2×1)", "note": "Its own record lists a doubt.", "r²SCAN+rVV10": -0.42, "HSE06-D3(BJ)": -0.37, "rev-vdW-DF2": -0.36, "RPBE": 0.22}, {"member": "bare rutile GeO₂(110)", "note": "Its own record lists a doubt.", "r²SCAN+rVV10": -0.69, "HSE06-D3(BJ)": -0.68, "rev-vdW-DF2": -0.59, "RPBE": 0.3}, {"member": "bare rutile SnO₂(110)", "note": "Its own record lists a doubt.", "r²SCAN+rVV10": -0.96, "HSE06-D3(BJ)": -0.93, "rev-vdW-DF2": -0.78, "RPBE": 0.34}, {"member": "bare α-Al₂O₃(1-102)", "note": "Its own record lists a doubt.", "r²SCAN+rVV10": -0.77, "HSE06-D3(BJ)": -0.83, "rev-vdW-DF2": -0.67, "RPBE": 0.28}, {"member": "bare β-Si₃N₄(0001)", "note": "Its own record lists a doubt.", "r²SCAN+rVV10": -0.92, "HSE06-D3(BJ)": -0.94, "rev-vdW-DF2": -0.86, "RPBE": 0.01}], "agreement": {"margin": 0.03, "all methods but RPBE": {"on_each_member's_sign": {"agree": 11, "disagree": 0}, "on_each_pair's_order": {"agree": 45, "disagree": 1, "too_close_to_tell": 9}}, "all methods": {"on_each_member's_sign": {"agree": 1, "disagree": 9, "too_close_to_tell": 1}, "on_each_pair's_order": {"agree": 22, "disagree": 17, "too_close_to_tell": 16}}, "HSE06-D3(BJ) against r²SCAN+rVV10": {"on_each_member's_sign": {"agree": 11, "disagree": 0}, "on_each_pair's_order": {"agree": 46, "disagree": 0, "too_close_to_tell": 9}, "mean_difference": -0.0109, "mean_absolute_difference_as_percent_of_the_mean_size": 7.1, "mean_absolute_difference_in_changes_between_members_as_percent_of_their_mean_size": 34.2}, "rev-vdW-DF2 against r²SCAN+rVV10": {"on_each_member's_sign": {"agree": 11, "disagree": 0}, "on_each_pair's_order": {"agree": 49, "disagree": 1, "too_close_to_tell": 5}, "mean_difference": 0.0955, "mean_absolute_difference_as_percent_of_the_mean_size": 12.9, "mean_absolute_difference_in_changes_between_members_as_percent_of_their_mean_size": 22.6}, "RPBE against r²SCAN+rVV10": {"on_each_member's_sign": {"agree": 1, "disagree": 9, "too_close_to_tell": 1}, "on_each_pair's_order": {"agree": 23, "disagree": 17, "too_close_to_tell": 15}, "mean_difference": 0.948, "mean_absolute_difference_as_percent_of_the_mean_size": 127.7, "mean_absolute_difference_in_changes_between_members_as_percent_of_their_mean_size": 91.8}}}, {"quantity": "the reaction energy, in eV", "methods_and_checks": ["Plane-wave PAW DFT on slabs in VASP 6.6.1, with no zero-point terms. A learned potential proposed the structures, r²SCAN+rVV10 converged them, and any other method is a single point on those. This sort of step hasn't been checked against measurements. Where 17 saddles from the same search were set against experiments, mostly for small molecules on silicon and metals, r²SCAN+rVV10's energy from the gas was off by 0.38 eV on average (70% of their mean size), and too low in 16. These checks, and any counts of repeated searches, are from calculations in our DFT code, another code. The quickest 26 of 28 steps that were searched afresh in both codes had the same sort of outcome, though in one a search found only a part of the path. Their r²SCAN+rVV10 barriers and other energies differed by a mean 0.018 eV (under 2%), and by at most 0.05 eV but for two reaction energies (0.13 and 0.28 eV), whose searches probably found different products. The other 2 weren't compared. RPBE has no dispersion term, so can put a state that dispersion binds, as it does a large adsorbed molecule, far too high. The methods' agreement is therefore also counted without it. A member's note names its product. In a plain one just one of the gas's bonds has parted, no halogen has taken the site of one of the surface's anions, and no two of those have bonded. A product that has reacted further can lie far lower, and so doesn't compare with plain ones."], "members": [{"member": "bare AlN(10-10)", "note": "Its own record lists a doubt. The value isn't for a plain product, since three of the gas's bonds have parted. The lowest product is bonded to its own periodic image, in a chain along the surface. The lowest product found with just one bond parted has a fragment upside down or unbound. Bound through its central atom, that fragment parted further as DFT relaxed it. Its path ends as CCl₃ (on 2 Al) + Cl (on 1 Al), where the CCl₃ is held only through its Cl, with no bond from its C to the surface. It's to the lowest product found, which has other fragments than the path's end. The path's own is -1.45 eV in r²SCAN+rVV10. The lowest product also has Al85–N92 formed, and Al85–N91 parted, which its energy includes. The lowest product found in which three of the gas's bonds have parted is CCl (on 1 N) + 3 Cl (each on 1 Al).", "r²SCAN+rVV10": -5.68, "HSE06-D3(BJ)": -5.68, "rev-vdW-DF2": -5.15, "RPBE": -4.16}, {"member": "bare GaN(10-10)", "note": "Its own record lists a doubt. The value isn't for a plain product, since two of the gas's bonds have parted. The lowest product found with just one bond parted has a fragment upside down or unbound. Bound through its central atom, that fragment parted further as DFT relaxed it. Its path ends as CCl₃ (on 2 Ga) + Cl (on 1 Ga), where the CCl₃ is held only through its Cl, with no bond from its C to the surface. It's to the lowest product found, which has other fragments than the path's end. The path's own is -0.94 eV in r²SCAN+rVV10. The lowest product found in which two of the gas's bonds have parted is CCl₂ (on 1 Ga and 1 N) + 2 Cl (each on 1 Ga).", "r²SCAN+rVV10": -4.36, "HSE06-D3(BJ)": -4.33, "rev-vdW-DF2": -3.87, "RPBE": -2.7}, {"member": "bare MgO(100)", "note": "Its own record lists a doubt. Its path ends as CCl₃ (on 2 Mg) + Cl (on 2 Mg), where the CCl₃ is held only through its Cl, with no bond from its C to the surface. It's to the lowest product found, which is at another bond or site than the path. The path's own is +0.83 eV in r²SCAN+rVV10. The lowest product also has Mg33–O81 parted, which its energy includes. The lowest product found with no other bond of the gas parted is CCl₃ (on 3 Mg and 1 O) + Cl (on 1 Mg).", "r²SCAN+rVV10": -1.46, "HSE06-D3(BJ)": -1.68, "rev-vdW-DF2": -1.19, "RPBE": -0.28}, {"member": "bare Si₀.₅Ge₀.₅(100), with buckled dimers (p(2×2))", "note": "Its own record lists a doubt. Its path ends as CCl₂ (near the surface, with no covalent bond to it) + Cl (on 1 Ge) + Cl (on 1 Si). It's to the lowest product found, which is at another bond or site than the path. The path's own is -1.78 eV in r²SCAN+rVV10. The lowest product found with no other bond of the gas parted is CCl₃ (on 1 Ge) + Cl (on 1 Si).", "r²SCAN+rVV10": -3.62, "HSE06-D3(BJ)": -3.69, "rev-vdW-DF2": -3.22, "RPBE": -2.3}, {"member": "bare amorphous Al₂O₃", "note": "Its own record lists a doubt. Its path ends as CCl₃ (near the surface, with no covalent bond to it) + Cl (on 1 Al), with the surface's Al63–O77 formed, where the CCl₃ is held as a cation, with a Bader charge of +0.7. It's to the lowest product found, which is at another bond or site than the path. The path's own is -0.54 eV in r²SCAN+rVV10. The lowest product also has O50–Al88, Al54–O67 and O56–Al88 formed, and O67–Al75 parted, which its energy includes. The lowest product found with no other bond of the gas parted is CCl₃ (on 1 Al and 1 O) + Cl (on 1 Al).", "r²SCAN+rVV10": -3.22, "HSE06-D3(BJ)": -3.23, "rev-vdW-DF2": -3.04, "RPBE": -1.96}, {"member": "bare bixbyite In₂O₃(111)", "note": "Its path ends as CCl₃ (near the surface, with no covalent bond to it) + Cl (on 2 In), where the CCl₃ is held as a cation, with a Bader charge of +0.6. It's to the lowest product found, which is at another bond or site than the path. The path's own is -0.49 eV in r²SCAN+rVV10. The lowest product found with no other bond of the gas parted is CCl₃ (on 1 O) + Cl (on 2 In).", "r²SCAN+rVV10": -3.31, "HSE06-D3(BJ)": -3.35, "rev-vdW-DF2": -2.84, "RPBE": -1.55}, {"member": "bare diamond(100), with symmetric dimers (2×1)", "note": "Its own record lists a doubt. Its path ends as CCl₃ (near the surface, with no covalent bond to it) + Cl (on 1 C). It's to the lowest product found, which is at another bond or site than the path. The path's own is -0.79 eV in r²SCAN+rVV10. The lowest product found with no other bond of the gas parted is CCl₃ (on 1 C) + Cl (on 1 C).", "r²SCAN+rVV10": -2.93, "HSE06-D3(BJ)": -2.95, "rev-vdW-DF2": -2.78, "RPBE": -1.12}, {"member": "bare rutile GeO₂(110)", "note": "Its own record lists a doubt. Its path ends as CCl₂ (on 1 O) + 2 Cl (each on 1 Ge). That has reacted further, for -2.35 eV in r²SCAN+rVV10, and the value is to the lowest product found that hasn't. The lowest product found with no other bond of the gas parted is CCl₃ (on 1 O) + Cl (on 1 Ge).", "r²SCAN+rVV10": -1.71, "HSE06-D3(BJ)": -1.74, "rev-vdW-DF2": -1.42, "RPBE": -0.09}, {"member": "bare rutile SnO₂(110)", "note": "Its own record lists a doubt. The value isn't for a plain product, since two of the gas's bonds have parted. The lowest product found with just one bond parted has a fragment upside down or unbound. Bound through its central atom, that fragment parted further as DFT relaxed it. Its path ends as CCl₃ (near the surface, with no covalent bond to it) + Cl (on 1 Sn), where the CCl₃ is held as a cation, with a Bader charge of +0.8. It's to the lowest product found, which has other fragments than the path's end. The path's own is -0.58 eV in r²SCAN+rVV10. The lowest product found in which two of the gas's bonds have parted is CCl₂ (on 1 O) + 2 Cl (each on 1 Sn).", "r²SCAN+rVV10": -3.6, "HSE06-D3(BJ)": -3.63, "rev-vdW-DF2": -3.05, "RPBE": -1.81}, {"member": "bare α-Al₂O₃(1-102)", "note": "Its own record lists a doubt. Its path ends as CCl₃ (near the surface, with no covalent bond to it) + Cl (on 1 Al), where the CCl₃ is held as a cation, with a Bader charge of +0.6. It's to the lowest product found, which is at another bond or site than the path. The path's own is +0.26 eV in r²SCAN+rVV10. The lowest product found with no other bond of the gas parted is CCl₃ (on 2 Al and 1 O) + Cl (on 1 Al).", "r²SCAN+rVV10": -2.29, "HSE06-D3(BJ)": -2.35, "rev-vdW-DF2": -2.07, "RPBE": -0.88}, {"member": "bare β-Si₃N₄(0001)", "note": "Its own record lists a doubt. The value isn't for a plain product, since two of the gas's bonds have parted or stretched by over a fifth. The lowest product found with just one bond parted has a fragment upside down or unbound. Bound through its central atom, that fragment parted further as DFT relaxed it. Its path ends as CCl₃ (near the surface, with no covalent bond to it) + Cl (on 1 Si), where the CCl₃ is held as a cation, with a Bader charge of +0.4. It's to the lowest product found, which is at another bond or site than the path. The path's own is -1.13 eV in r²SCAN+rVV10. The lowest product found with the following fragments is CCl₃ (on 1 N and 1 Si) + Cl (on 1 Si).", "r²SCAN+rVV10": -2.41, "HSE06-D3(BJ)": -2.44, "rev-vdW-DF2": -2.18, "RPBE": -0.82}, {"member": "bare β-Si₃N₄(10-10)", "note": "Its own record lists a doubt. Its path ends as CCl₃ (near the surface, with no covalent bond to it) + Cl (on 1 Si), with the surface's N44–Si80 and N45–Si81 parted. It's to the lowest product found, which is at another bond or site than the path. The path's own is -2.38 eV in r²SCAN+rVV10. The lowest product also has N44–Si80 parted, which its energy includes. The lowest product found with no other bond of the gas parted is CCl₃ (on 1 Si) + Cl (on 1 Si), with the surface's N44–Si80 and N45–Si81 and N47–Si83 parted, which leaves two unpaired electrons on the surface.", "r²SCAN+rVV10": -5.38, "HSE06-D3(BJ)": -4.92, "rev-vdW-DF2": -5.03, "RPBE": -4.31}], "agreement": {"margin": 0.03, "all methods but RPBE": {"on_each_member's_sign": {"agree": 12, "disagree": 0}, "on_each_pair's_order": {"agree": 63, "disagree": 1, "too_close_to_tell": 2}}, "all methods": {"on_each_member's_sign": {"agree": 12, "disagree": 0}, "on_each_pair's_order": {"agree": 60, "disagree": 5, "too_close_to_tell": 1}}, "HSE06-D3(BJ) against r²SCAN+rVV10": {"on_each_member's_sign": {"agree": 12, "disagree": 0}, "on_each_pair's_order": {"agree": 65, "disagree": 0, "too_close_to_tell": 1}, "mean_difference": -0.00167, "mean_absolute_difference_as_percent_of_the_mean_size": 2.5, "mean_absolute_difference_in_changes_between_members_as_percent_of_their_mean_size": 8.8}, "rev-vdW-DF2 against r²SCAN+rVV10": {"on_each_member's_sign": {"agree": 12, "disagree": 0}, "on_each_pair's_order": {"agree": 63, "disagree": 1, "too_close_to_tell": 2}, "mean_difference": 0.344, "mean_absolute_difference_as_percent_of_the_mean_size": 10.3, "mean_absolute_difference_in_changes_between_members_as_percent_of_their_mean_size": 10.9}, "RPBE against r²SCAN+rVV10": {"on_each_member's_sign": {"agree": 12, "disagree": 0}, "on_each_pair's_order": {"agree": 60, "disagree": 5, "too_close_to_tell": 1}, "mean_difference": 1.5, "mean_absolute_difference_as_percent_of_the_mean_size": 45.0, "mean_absolute_difference_in_changes_between_members_as_percent_of_their_mean_size": 19.1}}}]}